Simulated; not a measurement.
{"formula": "LuBiO3", "space_group": "C2/c", "property": "point defect", "of": {"defect": "O vacancy", "site": ["O", "8f", 0.1489, 0.0356, 0.8274]}, "method": {"name": "DD-RSH-CAM supercell at one k-point, with the atoms held where r²SCAN left them after a search in PBEsol, and corrected for its size", "program": "VASP 6.6.1, with our DFT code for the band gap and the permittivities, and pydefect 0.10.1 for the correction", "known_error": "Seven anion vacancies' levels were 0.2 eV from measured ones on average."}, "notes": ["VASP then ran DD-RSH-CAM on seven of the defect's structures and on the perfect cell, with the atoms held. Those are the states that were stable in r²SCAN or might become so, and the hybrid hasn't tested any other charge. The valence-band top is the perfect cell's highest level, moved by r²SCAN's step from its k-point to the true top, and the gap of 4.9 eV is DD-RSH-CAM's by our DFT code. These values leave out spin–orbit coupling, which narrows the ground state's gap by 0.31 eV. DD-RSH-CAM's share of exact exchange falls from 100% at short range to 22% at long range, which is the inverse of the crystal's electronic permittivity, and is half way between at 0.4 Å.", "Only the nearest neighbours are listed, so longer bonds may be left out.", "In our tests on nine oxides of Zn, Cd or main-group metals, DD-RSH-CAM's gap was always wider than the measured one, by 0.7 eV on average. So this gap may be too wide, and levels may lie nearer one edge or both than is given.", "The remaining notes are on the crystal's structure and ground state.", "With spin–orbit coupling a gap in r²SCAN is usually too narrow, so it needn't be nearer the real one than the gap without."], "caution": "Some of these results are doubtful; see the notes after them.", "structure": {"cell": {"a": 10.25, "b": 6.096, "c": 10.459, "beta": 108.45}, "sites": [["Lu", "4c", 0.25, 0.25, 0], ["Lu", "4e", 0, 0.2497, 0.25], ["Bi", "8f", 0.1362, 0.1689, 0.6347], ["O", "8f", 0.0774, 0.1713, 0.0792], ["O", "8f", 0.1489, 0.0356, 0.8274], ["O", "8f", 0.1673, 0.4593, 0.368]], "relaxed_in": "r²SCAN", "starting_structure": "a calculated one from the Alexandria database"}, "values": {"host_band_gap_eV": 4.9, "stable_charges": [2, 0, -2], "further_charges_may_be_stable": true, "transition_levels": [{"charges": "+2/0", "above_valence_band_eV": 3.57, "below_conduction_band_eV": 1.33}, {"charges": "0/-2", "above_valence_band_eV": 4.03, "below_conduction_band_eV": 0.87}]}, "ground_state": {"method": "r²SCAN", "program": "our DFT code", "energy_above_hull_meV_per_atom": 31, "magnetic_order": "none"}, "notes_on_the_results": {"notes": ["Charges from +2 to −4 were calculated, in a supercell of 60 atoms whose images lie 10.3 Å apart. There, at one mean-value k-point, away from Γ, VASP relaxed 19 defect structures with PBEsol, and then, with r²SCAN, the best at each charge that the defect held. A relaxation stops, often at its first step in the second functional, once it is predicted to gain under 4 meV more in the first or 8 meV in the second, and that gain is counted. One that runs out of steps may have up to 50 meV left. The size correction (after Kumagai and Oba) uses a static permittivity of 14 to 41 by axis. Of three sites it is on the one that is lowest at a charge of +2, by 0.59 and 0.78 eV in PBEsol. Its other charges were started only there, and on another site its levels may differ. Of the six sites that O has, only three were calculated.", "The study in r²SCAN has these doubts. A charge more negative than −2 would be unusual for this defect, and isn't counted. Whether a charge more negative than −2 is stable isn't known, since that turns on an energy that this method can't give. The hybrid ran only on its structures, so a level beside a charge of −3 isn't settled here either.", "As the Fermi level rises through the gap, the defect's charge seems to go from +2 to 0, then −2, then −3, then −4. (+2/0) lies 3.57 eV above the valence-band top and 1.33 eV below the conduction-band bottom. It takes more than one electron at once (negative U), and there the charge +1 lies 0.12 eV higher. (0/−2) lies 4.03 eV above the valence-band top and 0.87 eV below the conduction-band bottom. It takes more than one electron at once (negative U), and there the charge −1 lies 0.26 eV higher. (−2/−3) isn't settled, and came out 4.21 eV above the valence-band top and 0.69 eV below the conduction-band bottom. (−3/−4) isn't settled, and came out 4.53 eV above the valence-band top and 0.37 eV below the conduction-band bottom.", "Counting from the valence-band top, the study from r²SCAN's energies, in HSE06's gap of 4.1 eV, has (+2/0) at 2.92 eV; (0/−2) at 3.30 eV; (−2/−3) at 3.51 eV; (−3/−4) at 3.78 eV. That puts (+2/0) 1.18 eV, (0/−2) 0.80 eV, (−2/−3) 0.59 eV and (−3/−4) 0.32 eV below HSE06's conduction-band bottom. Not all of that study's levels are settled.", "At a charge of +2, its nearest Bi (at first 2.14 Å away) moves about 0.55 Å outwards, and its 2 nearest Lu (at first 2.20 to 2.29 Å away) move about 0.2 Å outwards. At a charge of 0, its nearest Bi (at first 2.14 Å away) moves about 0.4 Å inwards, and its 2 nearest Lu (at first 2.20 to 2.29 Å away) move about 0.1 Å outwards. At a charge of −2, one O atom nearby moves 1.3 Å away from the site, and then has 2 Lu at 2.18 to 2.22 Å and 1 Bi at 2.26 Å. At a charge of −3, with one unpaired electron and 60% of the atoms' spin on one Bi, one O atom nearby moves 1.3 Å away from the site, and then has 2 Lu at 2.20 to 2.34 Å and 1 Bi at 2.25 Å, while one other O atom moves 0.8 Å away from the site. At a charge of −4, one O atom nearby moves 1.0 Å, and then has 2 Lu at 2.21 to 2.26 Å and 1 Bi at 2.43 Å, while 6 other O atoms move 0.5 to 0.9 Å.", "At a charge of −4, DD-RSH-CAM leaves a force of 1.0 eV/Å, net of any in the perfect cell, on an atom, so that state might gain up to some tenths of an eV by relaxing.", "At a charge of −3 or −4 the defect has more electrons than its kind usually holds. The extra electrons may be trapped on the host's atoms beside it, and no run shows whether they would be lower if trapped far away.", "The remaining notes are on the crystal's structure and ground state.", "The crystal's relaxation began in space group Cc with 20 atoms in the primitive cell, and ended within 0.03 Å of the higher symmetry of space group C2/c.", "Without spin–orbit coupling, a wide gap in r²SCAN of an oxide of Bi is typically within about 10% of the measured edge of absorption."]}, "run_times": {"this_property": ["Our DFT code, r²SCAN DFPT permittivity and Born charges with their ground state (20 atoms, 32 k-points, further k-points of its own for the field's response): 62 s on 16 vCPUs (Intel Xeon).", "Our DFT code, RPA@r²SCAN dielectric matrix at one q-point with its ground state (20 atoms, 3 k-points, 1,293 empty bands, 150 eV screening cutoff): 41 s on 16 vCPUs (AMD EPYC).", "Our DFT code, DD-RSH-CAM single point (20 atoms, 18 k-points): 2.0 min on 16 vCPUs (Intel Xeon).", "Our DFT code, DD-RSH-CAM's screened stand-in single point with band energies (20 atoms, 18 k-points, bands at 4 k-points): 1.9 min on 16 vCPUs (AMD EPYC).", "Our DFT code, r²SCAN single point (20 atoms, 32 k-points): 19 s on 4 vCPUs (Intel Xeon).", "Our DFT code, r²SCAN single point (20 atoms, 120 k-points): 14 s on 16 vCPUs (AMD EPYC).", "Our DFT code, HSE06 single point with band energies (20 atoms, 18 k-points, bands at 4 k-points): 99 s on 16 vCPUs (AMD EPYC).", "Our DFT code, r²SCAN single point with band energies (20 atoms, 64 k-points, bands at 4 k-points): 33 s on 4 vCPUs (Intel Xeon).", "Our DFT code, r²SCAN DFPT Γ-point phonons, permittivity and Born charges with their ground state (20 atoms, 32 k-points, further k-points of its own for the field's response): 71 s on 16 vCPUs (AMD EPYC).", "Our DFT code, r²SCAN DFPT Γ-point phonons with their ground state (20 atoms, 108 k-points): 2.6 min on 16 vCPUs (AMD EPYC).", "pydefect, finite-size charge corrections, 28 runs: 2 to 3 s each on 4 vCPUs (AMD EPYC), summing to 62 s.", "Its runs, timed or not, include those on the perfect crystal, and the semilocal search for the defect's structures."]}}